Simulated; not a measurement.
{"formula": "Mn(BH4)2", "space_group": "I4_1/acd", "property": "orbital make-up of the electronic states", "method": {"name": "r²SCAN, with Löwdin's projections of the states", "program": "our DFT code", "known_error": "In our tests on 61 crystals, our DFT code and VASP agreed within 0.05 eV on a centre and 1 point on a share nine times in ten, but another choice of orbitals often changes a share by 10 to 60% of itself, and typically moves a centre by 0.1 eV, or by 0.3 for an early metal's d and 0.7 for a metal's p."}, "notes": ["Our DFT code projects the states on free atoms' orbitals, made orthogonal by Löwdin's method, and our own script averages over energy, so counts and shares are approximate.", "A shell's centre is the mean energy of the middle 80% of its filled states, over all its element's atoms, and its marks are the means around their 10% and 90% points. Its count includes its share of the bonds, so a formally empty shell has one too.", "Energies are from the valence-band top, and states are counted down to −12 eV, or −17 for B 2p. A shell may have gaps between its marks, so its centre is a mean and needn't be a level. Weight in a distant band can pull a mark far out, and the centre too.", "The shares of the highest filled and the lowest empty state are means over any states that are degenerate with them. Those within 0.3 eV can differ, since a flatter band nearby can outweigh that state.", "The rest of the states lies in shells that aren't named, such as most elements' outer s, or in no orbital, as between the atoms. Most metals' empty p shells aren't projected on, so their neighbours' counts and shares take in part of that weight.", "The remaining notes are on the crystal's structure and ground state.", "r²SCAN can choose the wrong magnetic order, or give one to a crystal that really has none."], "caution": "The crystal's structure or ground state is in some doubt; see the notes after the results.", "structure": {"origin_choice": 2, "cell": {"a": 7.661, "c": 12.021}, "sites": [["Mn", "8a", 0, 0.25, 0.375], ["B", "16e", 0.0209, 0, 0.25], ["H", "32g", 0.0748, 0.0073, 0.8317], ["H", "32g", 0.1149, 0.1275, 0.2376]], "relaxed_in": "r²SCAN", "starting_structure": "a calculated one from the Materials Project"}, "values": {"filled_shells": {"Mn 3d": {"electrons_per_atom": 5.3, "centre_eV": -1.59, "lower_mark_eV": -3.6, "upper_mark_eV": -0.2}, "B 2p": {"electrons_per_atom": 2.8, "centre_eV": -2.65, "lower_mark_eV": -4.0, "upper_mark_eV": -0.5}, "H 1s": {"electrons_per_atom": 1.0, "centre_eV": -3.89, "lower_mark_eV": -8.2, "upper_mark_eV": -1.0}}, "shares_within_0.3_eV_of_the_valence_band_top_percent": {"Mn 3d": 53, "B 2p": 25, "H 1s": 21, "the rest": 1}, "shares_within_0.3_eV_of_the_conduction_band_bottom_percent": {"Mn 3d": 84, "H 1s": 9, "B 2p": 3, "the rest": 4}, "shares_of_the_highest_filled_state_percent": {"Mn 3d": 53, "B 2p": 26, "H 1s": 20, "the rest": 1}, "shares_of_the_lowest_empty_state_percent": {"Mn 3d": 79, "H 1s": 12, "B 2p": 4, "the rest": 5}}, "ground_state": {"method": "r²SCAN", "program": "our DFT code", "energy_above_hull_meV_per_atom": 0, "magnetic_order": "antiferromagnetic"}, "notes_on_the_results": {"notes": ["The remaining notes are on the crystal's structure and ground state.", "The crystal's relaxation began in space group Fddd with 44 atoms in the primitive cell, and ended within 0.03 Å of the higher symmetry of space group I4_1/acd.", "Without a U, the gap in r²SCAN of a compound with moments on an open d shell can be several times too narrow."]}, "run_times": {"this_property": ["Our DFT code, r²SCAN single point with density of states (44 atoms, 4×4×4 k-mesh, 9×9×9 k-mesh for the density of states, spin-polarised): 86 s on 16 vCPUs (AMD EPYC)."]}}